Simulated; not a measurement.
{"title": "Infrared bands before and after a step. Dissociative adsorption, on bare hexagonal La₂O₃(0001): HfCl₄ dissociates at its bond to Cl", "sort": "dissociative adsorption", "process": "Steps of this sort occur in chemical vapour and atomic layer deposition. These molecules and this surface are one of many combinations that were calculated for comparison, and need not be a working process.", "equation": "HfCl₄ → HfCl₃* + Cl*", "notation": "A star marks what is bound to the surface.", "surface": "bare hexagonal La₂O₃(0001)", "molecules": ["HfCl₄, hafnium tetrachloride"], "series": [{"series": "on several surfaces: HfCl₄ dissociates at its bond to Cl", "what_changes": "the surface", "here": "bare hexagonal La₂O₃(0001)"}, {"series": "on bare hexagonal La₂O₃(0001): MCl₄ dissociates at its bond to Cl", "what_changes": "the central atom M", "here": "Hf"}, {"series": "on bare hexagonal La₂O₃(0001): HfL₄ dissociates at its bond to L", "what_changes": "the ligand L", "here": "Cl"}], "method": {"structures": "The slab was cut from the bulk crystal, with 2 layers of five planes, of which the lowest is held. Its back is bare and relaxed. The cell has r²SCAN+rVV10's own lattice constants. A learned potential (or in a few steps a rule) proposed the step's product, and r²SCAN+rVV10 in our DFT code relaxed it and the surface before the step. Lower forms may exist. The periodic cell is 11.79 by 11.79 Å at 120°, with about 10 Å of vacuum along z. For this record each method relaxed all but the 45 held atoms again, in that same cell, by our quasi-Newton optimiser on VASP's forces, to 0.015 eV/Å unless a doubt says otherwise.", "dft": "Plane-wave PAW DFT in VASP 6.6.1, with a cutoff of 520 eV, the Γ point alone, Gaussian smearing of 0.01 eV, a dipole correction, and no spin unless a note says so. A value is r²SCAN+rVV10's unless it names another method.", "vibrations": "Each method's force constants are from central differences of its forces, at ±0.03 Å, or ±0.015 Å for an H on C, N, O, F or another H. Only the atoms whose positions are listed move: the added and the reacting groups, some other groups whose bond to H the step stretches, shortens or turns, and some of the atoms that hold them. The others are held in place, and atoms that a translation of the slab relates share their constants.", "bands": "A band gathers nearby modes with one assignment, and gives their summed intensity and their mean wavenumber, weighted by the intensities of r²SCAN+rVV10's modes. Another method's modes, and those with every moving H replaced by D, are matched by overlap, and left out where that is poor. Modes under 300 cm⁻¹ aren't given, nor the slab's own, nor most that are dark because like groups move out of phase. A band's coupling is the kinetic energy that the held neighbours would have as free masses, as a share of its own. It's stated from 4%, where the band is less sure, and the band is left out from 8%, or from 30% for a ligand's own motion. Some that are given still lie among the slab's own phonons, and would mix with them.", "assignments": "Our code makes the assignments, by each bond's share of the potential energy and the bends' kinetic energies. Shares are rough for bends, and for bonds in a ring or a bridge, so a name with a share under half is unsure too. “On” lists a group's bonded neighbours, and a dash says nothing of a bond's order. Symmetric and antisymmetric compare a bridge's bonds to like atoms, and otherwise the like bonds of the atom that is named first. A force constant is the Cartesian one between the bond's two atoms, along the bond, and not a valence one.", "intensities": "An intensity is the usual double-harmonic one, per mole of cells, for only the named directions of the field. The normal one is from the slope of the whole cell's dipole, so it includes the slab's screening, and is that for a field in the vacuum. The in-plane one sums both directions, from PBEsol's Born charges by perturbation theory, with no dipole correction. These are rough on so few k-points, and what their sum misses zero by is taken off the slab's own heavy atoms. "}, "known_errors": ["Against 27 measured bands of groups on oxides and nitrides, mostly as powders or films, r²SCAN+rVV10's wavenumbers (with anharmonicity for stretches of H, and otherwise harmonic) are a median 1.5% off, or 27 cm⁻¹, with 11 too high. 25 are within 6%, and the worst is 9% off. Of 24 differences of 20 cm⁻¹ or more between like bands, 19 have the right sign, and their median error is 60%. 2 more measured bands couldn't be matched with a calculated one. 1 hadn't finished, and couldn't turn the verdict. That missed our marks, which were a median of 2.5%, nine in ten within 6%, four signs in five, and differences to 50%.", "Intensities weren't checked on surfaces. In 21 measured bands of 8 small gases, r²SCAN+rVV10's are a median 18% off, and lie between 0.7 and 1.6 times the measured ones, which are themselves unsure by 10 to 20%.", "On 10 structures, letting one more shell of atoms move moved the bands above 1200 cm⁻¹ by a median of under 0.1% (at most 0.9%), and moved or split the lower ones by a median 0.7% (at most 7.4%). The former's intensities of over 10 km/mol changed by a median of under 1% (at most 87%).", "On 10 structures, a cutoff of 800 eV with finer grids (or on a metal a finer k-mesh and semicore shells) moved the bands above 1200 cm⁻¹ by a median 0.4% (at most 0.9%), and moved or split the lower ones by a median 0.2% (at most 2.1%). The former's intensities of over 10 km/mol changed by a median 3% (at most 25%).", "Wavenumbers are unscaled, and are for this one structure at rest, with its periodic images moving in phase. Overtones, Fermi resonances, line widths, temperature, other conformers and sites, and coupling to groups that are held are all left out."], "doubts": ["Some of these results are doubtful; see the notes after them."], "after_the_step": {"moving_atoms": "HfLa₆O₂Cl₄", "modes_given": "6 of 39", "bands": [{"assignment": "Hf–O stretch of O on Hf and two La", "at": "O90", "share_percent": 79, "modes": 1, "harmonic_per_cm": {"r²SCAN+rVV10": 692, "rev-vdW-DF2": 670, "PBEsol": 684}, "normal_intensity_km_per_mol": {"r²SCAN+rVV10": 110, "rev-vdW-DF2": 99, "PBEsol": 100}, "in_plane_intensity_km_per_mol": {"PBEsol": 78}, "bond_Å": {"r²SCAN+rVV10": 1.911, "rev-vdW-DF2": 1.922, "PBEsol": 1.911}, "force_constant_eV_per_Å2": 22.6}, {"assignment": "Hf–O stretch of O on Hf and three La", "at": "O88", "share_percent": 44, "mixed_with": "La–O stretch of O on Hf and three La (33%); Hf–O stretch of O on Hf and two La (21%)", "modes": 1, "harmonic_per_cm": {"r²SCAN+rVV10": 578, "rev-vdW-DF2": 556, "PBEsol": 568}, "normal_intensity_km_per_mol": {"r²SCAN+rVV10": 24, "rev-vdW-DF2": 24, "PBEsol": 25}, "in_plane_intensity_km_per_mol": {"PBEsol": 690}, "bond_Å": {"r²SCAN+rVV10": 1.996, "rev-vdW-DF2": 2.012, "PBEsol": 2.0}, "force_constant_eV_per_Å2": 13.0}, {"assignment": "antisymmetric La–O stretch of O on Hf and three La", "at": "O88", "coupling_percent": 7, "modes": 1, "harmonic_per_cm": {"r²SCAN+rVV10": 403, "rev-vdW-DF2": 389, "PBEsol": 381}, "normal_intensity_km_per_mol": {"r²SCAN+rVV10": 5.4, "rev-vdW-DF2": 4.8, "PBEsol": 9.7}, "in_plane_intensity_km_per_mol": {"PBEsol": 280}, "bond_Å": {"r²SCAN+rVV10": 2.445, "rev-vdW-DF2": 2.451, "PBEsol": 2.441}, "force_constant_eV_per_Å2": 2.1}, {"assignment": "Hf–Cl stretch of Cl on Hf", "at": "Cl92", "share_percent": 65, "mixed_with": "La–O stretch of O on Hf and two La (18%)", "modes": 1, "harmonic_per_cm": {"r²SCAN+rVV10": 368, "rev-vdW-DF2": 358, "PBEsol": 359}, "normal_intensity_km_per_mol": {"r²SCAN+rVV10": 64, "rev-vdW-DF2": 59, "PBEsol": 52}, "in_plane_intensity_km_per_mol": {"PBEsol": 42}, "bond_Å": {"r²SCAN+rVV10": 2.376, "rev-vdW-DF2": 2.382, "PBEsol": 2.372}, "force_constant_eV_per_Å2": 11.8}, {"assignment": "La–O stretch of O on Hf and two La", "at": "O90", "share_percent": 56, "mixed_with": "Hf–Cl stretch of Cl on Hf (26%)", "coupling_percent": 7, "modes": 1, "harmonic_per_cm": {"r²SCAN+rVV10": 335, "rev-vdW-DF2": 325, "PBEsol": 321}, "normal_intensity_km_per_mol": {"r²SCAN+rVV10": 0.0, "rev-vdW-DF2": 0.0, "PBEsol": 0.6}, "in_plane_intensity_km_per_mol": {"PBEsol": 50}, "bond_Å": {"r²SCAN+rVV10": 2.536, "rev-vdW-DF2": 2.544, "PBEsol": 2.532}, "force_constant_eV_per_Å2": 1.3}, {"assignment": "Hf–Cl stretch of Cl on Hf and La", "at": "Cl94", "modes": 1, "harmonic_per_cm": {"r²SCAN+rVV10": 311, "rev-vdW-DF2": 302, "PBEsol": 301}, "normal_intensity_km_per_mol": {"r²SCAN+rVV10": 0.5, "rev-vdW-DF2": 0.5, "PBEsol": 0.5}, "in_plane_intensity_km_per_mol": {"PBEsol": 160}, "bond_Å": {"r²SCAN+rVV10": 2.434, "rev-vdW-DF2": 2.441, "PBEsol": 2.434}, "force_constant_eV_per_Å2": 8.1}], "agreement": "rev-vdW-DF2's wavenumbers lie a mean 3.2% below r²SCAN+rVV10's, and it agrees on the order of 8 of 8 pairs of bands 20 to 200 cm⁻¹ apart. PBEsol's wavenumbers lie a mean 3.0% below r²SCAN+rVV10's, and it agrees on the order of 8 of 8 pairs of bands 20 to 200 cm⁻¹ apart.", "positions_Å": "La74 0.05 4.69 14.61; La75 -2.09 7.95 14.46; La76 -0.16 11.36 14.39; La78 1.84 7.83 14.60; La79 3.99 11.38 14.13; La80 1.89 14.54 14.53; O88 1.80 12.28 15.50; O90 3.18 9.76 15.91; Hf91 2.41 11.12 17.01; Cl92 2.90 11.02 19.33; Cl93 -0.40 6.94 16.56; Cl94 0.11 10.35 17.22; Cl95 4.36 12.86 16.78"}, "notes": ["No bands were calculated before the step, where the reacting site has only bare atoms."], "notes_on_the_results": {"doubts": ["In the step, several of the slab's own bonds changed too. The equation doesn't show that."]}, "run_times": ["r²SCAN+rVV10 relaxation in VASP, after a rough warm-up in PBEsol (95 atoms): 2,674 s on 32 vCPUs (AMD EPYC).", "r²SCAN+rVV10 force constants and dipole derivatives by finite differences in VASP, after a rough warm-up in PBEsol, 4 runs (95 atoms): 4,783 to 18,852 s each on 32 vCPUs (AMD EPYC).", "rev-vdW-DF2 relaxation in VASP, after a rough warm-up in PBEsol (95 atoms): 5,747 s on 16 vCPUs (AMD EPYC).", "rev-vdW-DF2 force constants and dipole derivatives by finite differences in VASP, after a rough warm-up in PBEsol, 2 runs (95 atoms): 15,828 to 22,302 s each on 16 vCPUs (AMD EPYC).", "PBEsol relaxation in VASP, after a rough warm-up in PBEsol (95 atoms): 2,310 s on 16 vCPUs (AMD EPYC).", "PBEsol force constants and dipole derivatives by finite differences in VASP, after a rough warm-up in PBEsol, 2 runs (95 atoms): 6,921 to 17,723 s each on 16 vCPUs (AMD EPYC, Intel Xeon).", "PBEsol Born charges by perturbation theory in VASP, after a rough warm-up in PBEsol (95 atoms): 26,659 s on 16 vCPUs (AMD EPYC)."]}